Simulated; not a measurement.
{"formula": "Ba5SnS6", "space_group": "C2/m", "property": "infrared spectrum", "method": {"name": "r²SCAN+rVV10, from the harmonic vibrations at Γ and the Born charges, with the response to a field in r²SCAN", "program": "dft", "known_error": "In our tests of r²SCAN on 200 measured infrared and Raman lines of 41 crystals, half of the frequencies were within 1.6% and nine in ten within 7%, soft ones worst, but no intensity was compared with a measurement."}, "notes": ["By symmetry, the optical modes are 7Ag + 8Bg, seen in Raman spectra alone; and 7Au + 11Bu, seen in infrared spectra alone.", "The lines are at their harmonic, transverse frequencies, and a negative one is imaginary. Stability away from Γ wasn't calculated. Only some are described one by one, mostly the strongest. Intensities are areas, averaged over directions and for a mole of the formula as it's written. A relative one has the largest as 100, and is null where symmetry forbids the line. Brackets give the direction of the field that is absorbed. Only the main shares of the kinetic energy are given. A line with no motion named may still stretch bonds.", "The values leave out spin–orbit coupling.", "The remaining notes are on the crystal's structure and ground state.", "The gap in r²SCAN+rVV10 is typically 20 to 30% too narrow, by our tests."], "caution": "Some of these results are doubtful; see the notes after them.", "values": {"infrared_active_lines": 18, "strongest_line_cm-1": null, "as_calculated_for_the_unstable_structure": {"strongest_line_cm-1": 183, "its_intensity_km_per_mol": 806, "total_intensity_km_per_mol": 5321, "highest_polar_longitudinal_frequency_cm-1": 260, "lines": [{"frequency_cm-1": -44, "symmetry": "Bu (⊥ b)", "relative_intensity": 63, "raman_active": false, "kinetic_energy": "Sn 50%, S 39%"}, {"frequency_cm-1": -38, "symmetry": "Bu (⊥ b)", "relative_intensity": 62, "raman_active": false, "kinetic_energy": "Sn 53%, S 37%"}, {"frequency_cm-1": -4, "symmetry": "Au (∥ b)", "relative_intensity": 57, "raman_active": false, "kinetic_energy": "Sn 60%, S 30%"}, {"frequency_cm-1": 99, "symmetry": "Bu (⊥ b)", "relative_intensity": 44, "raman_active": false, "kinetic_energy": "Ba 51%, S 43%"}, {"frequency_cm-1": 102, "symmetry": "Bu (⊥ b)", "relative_intensity": 46, "raman_active": false, "kinetic_energy": "S 52%, Ba 30%, Sn 18%"}, {"frequency_cm-1": 114, "symmetry": "Au (∥ b)", "relative_intensity": 39, "raman_active": false, "kinetic_energy": "Ba 52%, S 27%, Sn 21%"}, {"frequency_cm-1": 183, "symmetry": "Bu (⊥ b)", "relative_intensity": 100, "raman_active": false, "kinetic_energy": "S 86%", "motion": "stretches Ba–S"}, {"frequency_cm-1": 184, "symmetry": "Bu (⊥ b)", "relative_intensity": 95, "raman_active": false, "kinetic_energy": "S 87%", "motion": "stretches Ba–S"}, {"frequency_cm-1": 184, "symmetry": "Au (∥ b)", "relative_intensity": 77, "raman_active": false, "kinetic_energy": "S 89%", "motion": "stretches Ba–S"}, {"frequency_cm-1": 235, "symmetry": "Ag", "relative_intensity": null, "raman_active": true, "kinetic_energy": "S 100%", "motion": "stretches Ba–S"}], "all_absorbing_lines_cm-1": [-44, -38, -4, 78, 82, 82, 99, 102, 102, 110, 114, 136, 183, 184, 184, 189, 209, 215], "their_relative_intensities": [63, 62, 57, 1, 2, 4, 44, 46, 34, 23, 39, 2, 100, 95, 77, 1, 10, 0]}}, "structure": {"cell": {"a": 7.722, "b": 13.371, "c": 7.716, "beta": 109.48}, "sites": [["Ba", "2a", 0, 0, 0], ["Ba", "4g", 0, 0.3341, 0], ["Ba", "4h", 0, 0.1668, 0.5], ["Sn", "2d", 0, 0.5, 0.5], ["S", "4i", 0.2583, 0, 0.744], ["S", "8j", 0.2431, 0.3384, 0.7445]], "relaxed_in": "r²SCAN+rVV10", "starting_structure": "a calculated one from the Alexandria database"}, "ground_state": {"method": "r²SCAN+rVV10", "program": "dft", "energy_above_hull_meV_per_atom": 55, "magnetic_order": "none"}, "notes_on_the_results": {"notes": ["The second strongest line, at 184 cm⁻¹, is 95% as strong as the strongest, so a small error could make them change places. No line or strength counts as a value, since the structure is unstable.", "The Born charges, as means over directions and each element's atoms, are 2.59 for Ba, 3.60 for Sn and −2.76 for S.", "An imaginary frequency means that in r²SCAN+rVV10 the crystal would distort along that vibration. Moving the atoms along the vibration at 44i cm⁻¹ would lower the space group to Cm."]}, "run_times": {"this_property": ["r²SCAN+rVV10 finite-difference Γ-point phonons with their ground state (12 atoms, 36 k-points): 9.9 min on 16 vCPUs (AMD EPYC).", "r²SCAN DFPT permittivity and Born charges with their ground state (12 atoms, 36 k-points, 48-point k-mesh for the field's response in a reduced basis): 3.4 min on 16 vCPUs (Intel Xeon).", "Together these used 3.5 vCPU-hours."]}}